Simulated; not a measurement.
{"formula": "Pb2ZnNpO6", "space_group": "P2_1/c", "property": "electric field gradients and quadrupole couplings", "method": {"name": "r²SCAN+U (U = 1 eV on Np)", "program": "dft", "known_error": "In our tests on 74 crystals, none a known magnet or with a U, 83 quadrupole couplings lay typically 10% from the measured ones, but small ones can be far off, and in four salts with nearly degenerate d orbitals Fe's Mössbauer splittings were mostly 1.6 to 3 times too large."}, "notes": ["The gradients are for atoms at rest. Vzz is the tensor's principal value of largest size. A coupling is the size of eQVzz/h, for the isotope's tabulated quadrupole moment Q (Stone, IAEA, INDC(NDS)-0833, 2021). A site's number counts its element's sites in the structure's order.", "Spin–orbit coupling is left out, which can move the gradients at and beside Pb and Np. In our tests it moved some heavy elements' by next to nothing, and Bi's in Bi₂Se₃ by over half.", "We haven't compared a gradient at Pb with measurement, so the known error doesn't cover it.", "The gradients are those of the magnetic state, whose order, uneven filling of the orbitals or slight distortion can give a site a gradient or an asymmetry that the structure's symmetry forbids. Where it makes a site's atoms differ, the largest is given. An NQR line leaves out the hyperfine field of that order, which would split it.", "The remaining notes are on the crystal's structure and ground state.", "The ground state's moments on neptunium are the spins alone, without the orbital moments that spin–orbit coupling brings. The real moments on neptunium, and their order, may be quite different, or they may vanish.", "With spin–orbit coupling a gap in r²SCAN+U is usually too narrow, so it needn't be nearer the real one than the gap without.", "r²SCAN+U can choose the wrong magnetic order, or give one to a crystal that really has none."], "caution": "Some of these results are doubtful; see the notes after them.", "values": {"sites": {"Pb": {"Vzz_1e21_V_per_m2": -10.4, "asymmetry": 0.07}, "Zn": {"Vzz_1e21_V_per_m2": -1.72, "asymmetry": 0.98, "isotope": "67Zn", "quadrupole_coupling_size_MHz": 5.08, "highest_NQR_line_MHz": 1.35}, "Np": {"Vzz_1e21_V_per_m2": null}, "O1": {"Vzz_1e21_V_per_m2": 1.94, "asymmetry": 0.89, "isotope": "17O", "quadrupole_coupling_size_MHz": 1.2, "highest_NQR_line_MHz": 0.324}, "O2": {"Vzz_1e21_V_per_m2": 2.69, "asymmetry": 0.66, "isotope": "17O", "quadrupole_coupling_size_MHz": 1.67, "highest_NQR_line_MHz": 0.466}, "O3": {"Vzz_1e21_V_per_m2": 2.99, "asymmetry": 0.36, "isotope": "17O", "quadrupole_coupling_size_MHz": 1.85, "highest_NQR_line_MHz": 0.542}}}, "structure": {"cell": {"a": 5.778, "b": 5.809, "c": 10.094, "beta": 124.43}, "sites": [["Pb", "4e", 0.2321, 0.0352, 0.7445], ["Zn", "2a", 0, 0, 0], ["Np", "2d", 0.5, 0, 0.5], ["O", "4e", 0.1843, 0.0209, 0.2481], ["O", "4e", 0.2304, 0.7014, 0.0222], ["O", "4e", 0.3281, 0.2169, 0.029]], "relaxed_in": "r²SCAN+U (U = 1 eV on Np)", "starting_structure": "a calculated one from the Alexandria database"}, "ground_state": {"method": "r²SCAN+U", "program": "dft", "energy_above_hull_meV_per_atom": 52, "magnetic_order": "antiferromagnetic"}, "notes_on_the_results": {"notes": ["In 10²¹ V/m², Vzz comes out as −12.3 (asymmetry 0.22) at Np. That isn't given as a value, since the f shell may be partly filled, and this calculation can't be relied on for which of its orbitals are filled.", "Where the asymmetry is near 1, Vzz's sign and axis say little.", "The remaining notes are on the crystal's structure and ground state.", "The electrons with a U may settle in several states, and this is the lowest that a search found in this cell."]}, "run_times": {"this_property": ["r²SCAN+U single point with electric field gradients (20 atoms, 150 k-points, spin-polarised): 73 s on 16 vCPUs (Intel Xeon)."]}}